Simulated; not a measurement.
{"formula": "La2Pd3AuAs4", "space_group": "P-4m2", "property": "electric field gradients and quadrupole couplings", "method": {"name": "r²SCAN", "program": "dft", "known_error": "These runs use's own PAW data, which differ from the ground state's."}, "notes": ["The gradients are for atoms at rest. Vzz is the tensor's principal value of largest size. A coupling is the size of eQVzz/h, for the isotope's tabulated quadrupole moment Q (Stone, IAEA, INDC(NDS)-0833, 2021). A site's number counts its element's sites in the structure's order.", "Spin–orbit coupling is left out, which can move the gradients at and beside Au. In our tests it moved some heavy elements' by next to nothing, and Bi's in Bi₂Se₃ by over half."], "caution": "Some of these results are doubtful; see the notes after them.", "structure": {"cell": {"a": 4.513, "c": 9.896}, "sites": [["La", "2g", 0, 0.5, 0.2542], ["Pd", "1a", 0, 0, 0], ["Pd", "2g", 0, 0.5, 0.6127], ["Au", "1b", 0.5, 0.5, 0], ["As", "1c", 0.5, 0.5, 0.5], ["As", "1d", 0, 0, 0.5], ["As", "2g", 0, 0.5, 0.863]], "relaxed_in": "r²SCAN", "starting_structure": "a calculated one from the Alexandria database"}, "values": {"sites": {"La": {"Vzz_1e21_V_per_m2": -1.97, "asymmetry": 0.48, "isotope": "139La", "quadrupole_coupling_size_MHz": 9.81, "highest_NQR_line_MHz": 2.05}, "Pd1": {"Vzz_1e21_V_per_m2": null}, "Pd2": {"Vzz_1e21_V_per_m2": null}, "Au": {"Vzz_1e21_V_per_m2": -1.09, "asymmetry": 0.0, "Vzz_axis": "along c", "isotope": "197Au", "quadrupole_coupling_size_MHz": 14.4, "highest_NQR_line_MHz": 7.2}, "As1": {"Vzz_1e21_V_per_m2": -10.5, "asymmetry": 0.0, "isotope": "75As", "quadrupole_coupling_size_MHz": 79.1, "highest_NQR_line_MHz": 39.5}, "As2": {"Vzz_1e21_V_per_m2": -11.5, "asymmetry": 0.0, "isotope": "75As", "quadrupole_coupling_size_MHz": 86.2, "highest_NQR_line_MHz": 43.1}, "As3": {"Vzz_1e21_V_per_m2": -5.35, "asymmetry": 0.79, "isotope": "75As", "quadrupole_coupling_size_MHz": 40.2, "highest_NQR_line_MHz": 22.1}}}, "ground_state": {"method": "r²SCAN", "program": "dft", "energy_above_hull_meV_per_atom": 23, "magnetic_order": "none"}, "notes_on_the_results": {"notes": ["In 10²¹ V/m², Vzz comes out as +0.4 (asymmetry 0.00) at Pd1 and −1.35 (asymmetry 0.48) at Pd2. That isn't given as a value, since it's what is left of large parts that cancel, on which our codes have disagreed.", "By Löwdin's projections in the DFT code, Au's d orbitals hold 9.61 electrons, and dxy + dx²−y² − (dxz + dyz)/2 − dz² is +0.03, with z along the axis of Vzz. These counts move charge from anions to cations, so they compare only between sites with like neighbours, and to about 0.03 electron. A positive imbalance makes Vzz more positive, but uneven p orbitals, which aren't counted, often outweigh it.", "The gradient at Au is less sure than the known error says. Those of linear gold(I) were 11 to 38% too small, and those of square-planar gold(III) up to 1.9 mm/s off, most of all where the measured one is near zero.", "At La, As1, As2 and As3, a coarser mesh of k-points may change the gradient by up to a quarter, or by 0.04 × 10²¹ V/m² where it is small."]}, "run_times": {"this_property": ["r²SCAN single point with electric field gradients (10 atoms, 1,960 k-points): 3.6 min on 4 vCPUs (Intel Xeon).", "r²SCAN single point with electric field gradients on a coarser k-mesh as a check (10 atoms, 968 k-points): 65 s on 4 vCPUs (Intel Xeon).", "r²SCAN single point (10 atoms, 432 k-points): 51 s on 4 vCPUs (AMD EPYC).", "Together these used 22 vCPU-minutes."]}}